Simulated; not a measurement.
{"formula": "Fe", "space_group": "R-3m", "property": "plasma frequency and Fermi velocity", "method": {"name": "r²SCAN", "program": "The DFT code and BoltzTraP2 26.3.1", "known_error": "In our tests on 28 metals, its plasma frequencies missed the measured ones by 13% in the median and were mostly too high, most of all in the magnets Fe and FeSn, at 1.7 and 2.6 times the measured."}, "notes": ["BoltzTraP2 interpolated the bands from 595 irreducible k-points. The sums over the Fermi surface are at 300 K, without spin–orbit coupling. The plasma frequency is Drude's, unscreened. All electrons are taken to have one mean free path λ, which isn't calculated. Correlations that make electrons heavier are left out.", "These are the figures of the magnetic order that is given, and can change much with that order.", "The remaining notes are on the crystal's structure and ground state.", "r²SCAN can give a metal moments that are too large, or that the real one lacks, and can choose the wrong order."], "caution": "The crystal's structure or ground state is in some doubt; see the notes after the results.", "structure": {"cell": {"a": 2.544, "c": 19.52}, "sites": [["Fe", "3a", 0, 0, 0], ["Fe", "6c", 0, 0, 0.2222]], "relaxed_in": "r²SCAN", "starting_structure": "a calculated one from the Alexandria database"}, "values": {"plasma_frequency_eV": 6.48, "rms_fermi_velocity_1e5_m_per_s": 4.72, "resistivity_times_mean_free_path_1e-16_ohm_m2": 7.98, "lowest_plasma_frequency_eV": 6.06, "highest_plasma_frequency_eV": 6.67, "resistivity_times_mean_free_path_along_best_axis_1e-16_ohm_m2": 7.45, "resistivity_times_mean_free_path_along_worst_axis_1e-16_ohm_m2": 9.31, "spin_polarisation_of_current_percent": 70}, "measured": ["Measured on Fe (Im-3m): plasma energy 3.94 eV (from infrared Drude fit, optical).", "Measured on Fe (Im-3m): plasma energy 4.09 eV (by Drude fit to optical constants).", "Measured on Fe (Im-3m): plasma energy 4.09 eV (Drude fit by eye to infrared optical constants)."], "ground_state": {"method": "r²SCAN", "program": "dft", "energy_above_hull_meV_per_atom": 145, "magnetic_order": "ferromagnetic"}, "notes_on_the_results": {"notes": ["The plasma frequency is 6.67 eV in the ab plane and 6.06 along c, with a root mean square of 6.48.", "The resistivity times λ is 7.45 × 10⁻¹⁶ Ω m² in the ab plane and 9.31 along c, with a harmonic mean of 7.98.", "The mean plasma frequency is 5.96 eV for the majority spin and 2.53 eV for the minority spin, which add in squares. In these sums the two spins have 0.13 and 0.74 states per eV and atom, with root-mean-square velocities of 11.2 and 2.00 × 10⁵ m/s. With one relaxation time, the current's spin polarisation is 70%, in favour of the majority spin.", "The remaining notes are on the crystal's structure and ground state.", "Another structure of this formula, a measured one (COD 9006587) in space group Im-3m, lies 145 meV per atom below the crystal."]}, "run_times": {"this_property": ["r²SCAN single point with band energies (3 atoms, 6,272 k-points, bands at 256 k-points, spin-polarised): 30 s on 4 vCPUs (AMD EPYC).", "r²SCAN single point with band energies, 2 runs (3 atoms, 6,272 k-points, spin-polarised): 10 s (bands at 595 k-points) and 11 s (bands at 320 k-points) on 16 vCPUs (AMD EPYC).", "BoltzTraP2, band interpolation and Boltzmann transport, 2 runs (3 atoms, 9 bands): 21 s (256 irreducible k-points) and 23 s (595 irreducible k-points) on 4 vCPUs (AMD EPYC).", "Together these used 11 vCPU-minutes."]}}